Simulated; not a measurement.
{"formula": "La4Ni3O10", "space_group": "Cmce", "property": "the elastic constants, and the bulk, shear and Young's moduli, in a hybrid", "method": {"name": "small strains in a hybrid, starting from the crystal as relaxed in PBE0", "program": "dft", "run_in": "PBE0", "as_run": ["There are no elastic constants in PBE0. A strained cell's energy doesn't fit a stress that is linear in the strain, as happens near an instability. That was in r²SCAN at PBE0's lattice, where the cells are first relaxed, so none was run in PBE0."], "in_general": "The crystal is strained slightly along each independent direction, in the hybrid that relaxed it and its own magnetic order. Each cell's atoms are relaxed on a coarse k-mesh, and r²SCAN's change of stress on a fine one corrects for that, except in a magnetic or correlated insulator, or where a strain nearly closes r²SCAN's gap. The moduli are Hill's means at 0 K. The DFT code relaxes the crystal and each strained cell's atoms, and gives the stresses. Our own scripts combine them and fit the constants."}, "values": {"bulk_modulus_in_GPa": null, "shear_modulus_in_GPa": null, "Young's_modulus_in_GPa": null}, "structure": {"cell": {"a": 5.404, "b": 27.847, "c": 5.507}, "sites": [["La", "8f", 0, 0.0679, 0.4972], ["La", "8f", 0, 0.1988, 0.4877], ["Ni", "4a", 0, 0, 0], ["Ni", "8f", 0, 0.1385, 0.9978], ["O", "8e", 0.25, 0.0112, 0.25], ["O", "8e", 0.25, 0.1318, 0.25], ["O", "8e", 0.25, 0.3537, 0.25], ["O", "8f", 0, 0.0656, 0.9323], ["O", "8f", 0, 0.217, 0.0483]], "relaxed_in": "PBE0", "starting_structure": "a measured one from the Crystallography Open Database"}, "notes_on_the_results": {"notes": ["There are no elastic constants in PBE0. A strained cell's energy doesn't fit a stress that is linear in the strain, as happens near an instability. That was in r²SCAN at PBE0's lattice, where the cells are first relaxed, so none was run in PBE0."]}, "run_times": {"this_calculation": ["r²SCAN relaxation in a fixed cell for the elastic constants, 7 runs (34 atoms, 648 k-points, spin-polarised): from 23 min (9 steps) to 2.4 h (12 steps) on 16 vCPUs, summing to 7.3 h."]}}